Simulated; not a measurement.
{"formula": "BeCdSi2P4", "space_group": "I-4", "property": "lattice thermal conductivity", "of": {"temperature_K": 300}, "method": {"name": "the phonons' Boltzmann equation with three-phonon, four-phonon and isotope scattering, and wave-like tunnelling between branches, on forces from r²SCAN", "program": "The DFT code, phono3py 4.13 and FourPhonon 1.3, with our own scripts for the force constants", "known_error": "In our test of r²SCAN near 300 K on 44 crystals that are bonded in three dimensions, it lay typically 13% above single crystals' measured values and 50% above polycrystals', and one in ten was off by a factor of 2."}, "notes": ["Be and Cd are ordered here on sites with like surroundings, over which a real sample may mix them at random. The conductivity is the ordered model's. Scattering by disorder is left out, so the disordered alloy's may be several times lower, above all where it mixes unlike masses.", "The conductivity is a mean over directions, for the perfect lattice as it is at 0 K, whether or not that survives to this temperature.", "The force constants were fitted to the forces in 178 randomly displaced supercells, with Born charges found by perturbation theory with r²SCAN.", "The strongest bonds set the cubic forces' share, which says little of a loosely held atom.", "The carriers' medians are weighted by the heat that each mode carries, and that of the free path needn't be the product of the other two. These medians follow whichever modes still carry the heat, so more scattering can raise them.", "Branches are counted from the lowest at each wavevector.", "The phonons' mesh has 1,210 wavevectors, and a listed mode's share of the heat is that of all its equivalent wavevectors together. The modes nearest Γ also stand for the longer waves that the mesh misses, so their shares, and those of the lowest frequencies, depend on the mesh.", "The grains' walls are taken to scatter every phonon. The values by axis within one grain have the bulk crystal's tunnelling.", "An element's sites are numbered in the order in which the structure lists them.", "Wavevectors q are in the reciprocal axes of the conventional cell.", "The remaining notes are on the crystal's structure and ground state.", "The gap in r²SCAN is typically 20 to 30% too narrow, by our tests."], "values": {"conductivity_W_per_m_K": 20, "conductivity_by_axis_W_per_m_K": {"a": 21, "b": 21, "c": 20}, "isotopically_pure_conductivity_W_per_m_K": 21, "conductivity_in_100_nm_grains_W_per_m_K": 7.8, "conductivity_by_axis_within_one_100_nm_grain_W_per_m_K": {"a": 8.2, "b": 8.2, "c": 7.0}, "frequency_below_which_heat_is_carried_in_100_nm_grains_cm-1": {"50%": 133, "90%": 243}, "percent_of_heat_by_the_lowest_three_branches_in_100_nm_grains": 43, "lattice_thermal_diffusivity_mm2_per_s": 11, "isochoric_heat_capacity_MJ_per_m3_K": 1.78, "heat_carriers": {"median_free_path_nm": 230, "median_speed_km_per_s": 3.2, "median_lifetime_ps": 72, "percent_of_heat_capacity_that_carries_half_the_heat": 0.53}, "frequency_below_which_heat_is_carried_cm-1": {"50%": 54, "90%": 187}, "percent_of_heat_by_frequency_cm-1": {"0 to 25": 3, "25 to 50": 42, "50 to 75": 24, "75 to 100": 5, "100 to 125": 1, "125 to 150": 8, "150 to 175": 5, "175 to 200": 4, "200 to 225": 2, "225 to 250": 2, "over 250": 4}, "percent_of_heat_by_branch": {"1": 32, "2": 23, "3": 19, "4": 5, "5": 4, "6": 6, "7 to 24": 12}, "modes_that_carry_the_most_heat": [{"branch": 1, "at": "q = (1/11, 0, 1/5)", "equivalent_wavevectors": 8, "frequency_cm-1": 28, "speed_km_per_s": 3.2, "lifetime_ps": 450, "percent_of_heat": 6.6}, {"branch": 3, "at": "q = (1/11, 0, 0)", "equivalent_wavevectors": 4, "frequency_cm-1": 37, "speed_km_per_s": 6.2, "lifetime_ps": 180, "percent_of_heat": 5.6}, {"branch": 1, "at": "q = (1/11, 1/11, 0)", "equivalent_wavevectors": 4, "frequency_cm-1": 27, "speed_km_per_s": 3.2, "lifetime_ps": 700, "percent_of_heat": 5.1}, {"branch": 3, "at": "q = (0, 0, 1/5)", "equivalent_wavevectors": 2, "frequency_cm-1": 41, "speed_km_per_s": 6.1, "lifetime_ps": 230, "percent_of_heat": 3.9}, {"branch": 2, "at": "q = (1/11, 0, 0)", "equivalent_wavevectors": 4, "frequency_cm-1": 26, "speed_km_per_s": 4.3, "lifetime_ps": 230, "percent_of_heat": 3.4}, {"branch": 3, "at": "q = (1/11, 0, 1/5)", "equivalent_wavevectors": 8, "frequency_cm-1": 57, "speed_km_per_s": 5.6, "lifetime_ps": 73, "percent_of_heat": 3.4}, {"branch": 1, "at": "q = (1/11, 0, 0)", "equivalent_wavevectors": 4, "frequency_cm-1": 24, "speed_km_per_s": 4.2, "lifetime_ps": 190, "percent_of_heat": 2.6}, {"branch": 2, "at": "q = (1/11, 1/11, 1/5)", "equivalent_wavevectors": 8, "frequency_cm-1": 37, "speed_km_per_s": 3.2, "lifetime_ps": 160, "percent_of_heat": 2.2}], "heat_capacity_weighted_anharmonic_linewidth_percent_of_frequency": 0.43, "cubic_forces_at_classical_thermal_displacements_percent_of_harmonic": 15, "four_phonon_percent_of_heat_carrying_phonons_scattering": 6, "tunnelling_percent_of_conductivity": 0}, "structure": {"cell": {"a": 5.376, "c": 10.466}, "sites": [["Be", "2a", 0, 0, 0], ["Cd", "2c", 0, 0.5, 0.25], ["Si", "2b", 0, 0, 0.5], ["Si", "2d", 0, 0.5, 0.75], ["P", "8g", 0.2257, 0.2668, 0.8856]], "relaxed_in": "r²SCAN", "starting_structure": "a calculated one from the Open Quantum Materials Database"}, "ground_state": {"method": "r²SCAN", "program": "dft", "energy_above_hull_meV_per_atom": 48, "magnetic_order": "none"}, "notes_on_the_results": {"notes": ["The conductivity would be 7% higher without four-phonon scattering, and 1% lower in the relaxation-time approximation.", "Our own correction for the longest sound waves, which phono3py's mesh samples poorly, gives 16% of the conductivity.", "By the fitted force constants, the lowest optical mode at Γ is 108 cm⁻¹, moving the atoms mostly perpendicular to c, with 46% of its kinetic energy on Cd, 36% on P and 14% on Si (13% on Si1); and the lowest mode of the waves that double the cell, at q = (1/2, 1/2, 0), is 71 cm⁻¹, moving the atoms mostly perpendicular to c, with 78% of its kinetic energy on Cd and 18% on P.", "A separate calculation of its harmonic spectrum, by frozen waves, found no imaginary mode at its own wavevectors."]}, "run_times": {"this_property": ["Drawing of randomly displaced supercells: 2 s on 4 vCPUs (AMD EPYC).", "r²SCAN single point, 52 runs: from 7 s to 17 s (both of those: 40 atoms, 12 k-points) on 16 vCPUs (AMD EPYC), summing to 9.1 min.", "r²SCAN single point, 130 runs: from 8 s (24 atoms, 12 k-points) to 25 s (40 atoms, 9 k-points) on 4 vCPUs (AMD EPYC), summing to 35 min.", "r²SCAN DFPT permittivity and Born charges with their ground state (8 atoms, 5×5×5 k-mesh, further k-points of its own for the field's response): 13 s on 16 vCPUs (AMD EPYC).", "phono3py and FourPhonon, phonon Boltzmann transport with three-phonon scattering and randomly sampled four-phonon processes, after a fit of force constants to given forces (8 atoms, 1,210 three-phonon q-points): 2.7 min on 16 vCPUs (AMD EPYC).", "Together these used 5.5 vCPU-hours."]}}